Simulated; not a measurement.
{"formula": "CuRuF7", "space_group": "Imma", "property": "electronic permittivity and Born charges", "method": {"name": "HSE06 perturbation theory, with the ions held, on the structure from r²SCAN, in its magnetic order and averaged over that order's domains", "program": "dft", "known_error": "In our tests of HSE06 on 15 magnetic insulators, beside four in which it gave no value or didn't finish, the electronic permittivity was typically 6% from the measured one, and no crystal's mean error was much over 10%, except in two compounds of Eu, whose values were 20 and 51% too high, but no tested crystal had a moment on a 4d or 5d metal."}, "notes": ["The indices and the reflectance, at normal incidence, hold well below the gap and above the vibrations, and the polarisability is by Clausius and Mossotti's relation. A single permittivity is a mean over directions, and the single index and the reflectance follow from the mean electronic permittivity. The principal indices are listed lowest first, and the birefringence is their spread.", "Tensors have x along a and y in the plane of a and b, and a Born tensor is that of the atom at its site's listed position, with a row for each direction of the field. An element's sites are numbered in the structure's order.", "The structure's stability wasn't tested in HSE06.", "The remaining notes are on the crystal's structure and ground state.", "r²SCAN can choose the wrong magnetic order, or give one to a crystal that really has none."], "caution": "Some of these results are doubtful; see the notes after them.", "structure": {"cell": {"a": 7.013, "b": 11.051, "c": 6.851}, "sites": [["Cu", "4c", 0.25, 0.25, 0.25], ["Ru", "4a", 0, 0, 0], ["F", "4e", 0, 0.25, 0.3334], ["F", "8h", 0, 0.0315, 0.7361], ["F", "16j", 0.1894, 0.1193, 0.0385]], "relaxed_in": "r²SCAN", "starting_structure": "a guess, made by putting other elements into another crystal's structure, and relaxing or resizing it with learned potentials"}, "values": {"electronic_permittivity": 2.45, "refractive_index": 1.56, "principal_refractive_indices": [1.539, 1.565, 1.589], "birefringence": 0.05, "reflectance_below_the_gap": 0.048, "electronic_polarisability_Å3_per_formula_unit": 10.3, "electronic_permittivity_tensor": [[2.45, 0, 0], [0, 2.52, 0], [0, 0, 2.37]], "born_charges_e": [{"site": "Cu", "mean": 2.47, "tensor": [[2.77, 0, 0.51], [0, 2.67, 0], [0.25, 0, 1.97]]}, {"site": "Ru", "mean": 4.42, "tensor": [[4.33, 0, 0], [0, 4.65, 0.34], [0, 0.75, 4.28]]}, {"site": "F1", "mean": -1.08, "tensor": [[-1.91, 0, 0], [0, -0.72, 0], [0, 0, -0.62]]}, {"site": "F2", "mean": -0.79, "tensor": [[-0.43, 0, 0], [0, -0.39, 0.14], [0, 0.18, -1.56]]}, {"site": "F3", "mean": -1.06, "tensor": [[-1.08, -0.79, -0.33], [-0.78, -1.46, -0.44], [-0.33, -0.48, -0.63]]}]}, "ground_state": {"method": "r²SCAN", "program": "dft", "energy_above_hull_meV_per_atom": 0, "magnetic_order": "antiferromagnetic"}, "notes_on_the_results": {"notes": ["Where the gap without exact exchange is narrow or closed, as it is here, HSE06's electronic permittivity can be far off.", "The remaining notes are on the crystal's structure and ground state.", "In its magnetic order, a distortion strains the crystal by up to 0.7% and shifts atoms by up to 0.03 Å, which is averaged out in the structure that is given.", "Without a U, the gap in r²SCAN of a compound with moments on an open d shell can be several times too narrow.", "The ground state leaves out spin–orbit coupling, which is strong on Ru, and can change or remove the moments, and with them the order and any gap."]}, "run_times": {"this_property": ["HSE06 single point (18 atoms, 36 k-points, spin-polarised): 66 s on 16 vCPUs (Intel Xeon).", "HSE06 DFPT permittivity and Born charges with their ground state (18 atoms, 36 k-points, further k-points of its own for the field's response, spin-polarised): 9.1 min on 32 vCPUs (AMD EPYC).", "Together these used 5.1 vCPU-hours."]}}